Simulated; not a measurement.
{"formula": "Ca2SCl2", "space_group": "R-3m", "property": "relaxed structure and formation energy", "method": {"name": "r²SCAN+rVV10", "program": "dft", "known_error": "On layered crystals in our tests, it missed measured formation enthalpies by 0.08 eV per atom and volumes by 1.9% on average. Its competing phases and elements may have used any of our builds. Put on one zero, their energies agreed within 0.13 meV per atom in nine of ten, but about one magnetic run in fifty ended in another state."}, "notes": ["A learned potential took the relaxation's first steps, and DFT finished it. No distortion of lower symmetry was looked for, except any that an order of spins or orbitals brings, so the crystal may be unstable against one.", "The hull is built from a list of measured and predicted phases of these elements, in the same method. Most of those were relaxed by a learned potential and then loosely by DFT, which in a few left the potential's cell as it was.", "The formation energy is relative to fcc Ca, orthorhombic S₈ and Cl₂ molecules.", "The gap in r²SCAN+rVV10 is typically 20 to 30% too narrow, by our tests."], "values": {"formation_energy_eV_per_atom": -2.658, "energy_above_hull_meV_per_atom": 21, "cohesive_energy_eV_per_atom": 4.68, "band_gap_eV": 4.11, "gap_is_direct": false, "least_direct_gap_eV": 4.64, "density_g_per_cm3": 2.38, "volume_Å3_per_atom": 25.58, "magnetic_order": "none", "dimensions_of_bonding": 2, "is_polar": false, "nearest_neighbours_Å": {"Ca–Cl": 2.73, "Ca–S": 2.85}, "neighbours": {"Ca": "3 Cl at 2.73 Å and 3 S at 2.85 Å [CaCl₃S₃ octahedron, angles 87 to 96°]", "S": "6 Ca at 2.85 Å", "Cl": "3 Ca at 2.73 Å"}, "lowest_mixture_of_other_formulas": [{"formula": "CaCl2", "space_group": "Pbca", "share_of_atoms": 0.6, "formation_energy_eV_per_atom": -2.808, "structure_is_by_analogy": true}, {"formula": "CaS", "space_group": "Fm-3m", "share_of_atoms": 0.4, "formation_energy_eV_per_atom": -2.485, "structure_is_from": "the Materials Project"}], "energy_above_that_mixture_meV_per_atom": 21}, "structure": {"cell": {"a": 4.04, "c": 27.14}, "sites": [["Ca", "6c", 0, 0, 0.3938], ["S", "3a", 0, 0, 0], ["Cl", "6c", 0, 0, 0.221]], "relaxed_in": "r²SCAN+rVV10", "before_relaxation": {"source": "a calculated one from the Alexandria database", "space_group": "R-3m", "cell": {"a": 4.084, "c": 29.298}, "sites": [["Ca", "6c", 0, 0, 0.3896], ["S", "3a", 0, 0, 0], ["Cl", "6c", 0, 0, 0.2288]]}}, "notes_on_the_results": {"notes": ["Through its 3 S and 3 Cl, Ca shares edges with 9 Ca, and corners with 3 Ca (Ca–S–Ca 180°).", "The strongest bonds, judged by their lengths, form layers, and the shortest contact between those is Cl–Cl at 3.76 Å.", "The CaCl₂ in the mixture lies 10 meV per atom below a measured form, which is in space group Pnnm (COD 1011280).", "Another structure of this formula, one from Alexandria in space group P-3m1, lies 3 meV per atom below the crystal, which counts as a tie, and has nearly the same volume.", "No moments survive from a start with parallel spins.", "The band gap is indirect, from Γ to the zone-boundary point k = (0, 0.5, 1). The least direct gap lies at the zone-boundary point k = (0, 0.5, 1). Here k is in the reciprocal axes of the conventional cell."]}, "run_times": {"relaxation_and_ground_state": ["The learned potential PET-MAD, first guess at the structure, which DFT may not use (5 atoms): 17 s on 4 vCPUs (AMD EPYC).", "r²SCAN+rVV10 single point (5 atoms, 100 k-points, spin-polarised): 7 s on 4 vCPUs (Intel Xeon).", "r²SCAN+rVV10 relaxation, 2 runs (5 atoms, 100 k-points): 5 s (2 steps) and 9 s (7 steps) on 4 vCPUs (Intel Xeon).", "r²SCAN+rVV10 relaxation (5 atoms, 392 k-points, 2 steps): 4 s on 16 vCPUs (AMD EPYC).", "r²SCAN+rVV10 single point with band energies, 2 runs (5 atoms, 100 k-points): 8 s (bands at 8 k-points) and 9 s (bands at 50 k-points) on 4 vCPUs (Intel Xeon).", "Together these used 4.7 vCPU-minutes."]}}